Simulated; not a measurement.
{"formula": "WCoRh2", "space_group": "Amm2", "property": "orbital make-up of the electronic states", "method": {"name": "r²SCAN, with Löwdin's projections of the states", "program": "our DFT code", "known_error": "In our tests on 61 crystals, our DFT code and VASP agreed within 0.05 eV on a centre and 1 point on a share nine times in ten, but another choice of orbitals often changes a share by 10 to 60% of itself, and typically moves a centre by 0.1 eV, or by 0.3 for an early metal's d and 0.7 for a metal's p."}, "notes": ["Our DFT code projects the states on free atoms' orbitals, made orthogonal by Löwdin's method, and our own script averages over energy, so counts and shares are approximate.", "A shell's centre is the mean energy of the middle 80% of its filled states, over all its element's atoms, and its marks are the means around their 10% and 90% points. Its count includes its share of the bonds, so a formally empty shell has one too.", "Energies are from the Fermi level, and states are counted down to −12 eV, or −17 for W 5d. A shell may have gaps between its marks, so its centre is a mean and needn't be a level. Weight in a distant band can pull a mark far out, and the centre too.", "Densities of states are of both spins, and are converged to about 5%, except beside narrow peaks and in dips. Those at the Fermi level are averaged over about 0.1 eV, so beside a steep edge they take in its tail.", "The rest of the states lies in shells that aren't named, such as most elements' outer s, or in no orbital, as between the atoms. Most metals' empty p shells aren't projected on, so their neighbours' counts and shares take in part of that weight.", "These states are calculated without spin–orbit coupling, which would split W 5d.", "The remaining notes are on the crystal's structure and ground state.", "r²SCAN puts the magnetic metals Cr, Fe and Co too low in energy beside many of their compounds, so one that has been made can seem unstable, most of all where that element is among its competing phases.", "r²SCAN can give a metal moments that are too large, or that the real one lacks, and can choose the wrong order."], "structure": {"cell": {"a": 4.294, "b": 5.381, "c": 9.287}, "sites": [["W", "2a", 0, 0, 0], ["W", "2b", 0.5, 0, 0.3309], ["Co", "4d", 0, 0.2467, 0.2481], ["Rh", "2a", 0, 0, 0.4968], ["Rh", "2b", 0.5, 0, 0.834], ["Rh", "4e", 0.5, 0.2492, 0.0895]], "relaxed_in": "r²SCAN", "starting_structure": "a calculated one from the Open Quantum Materials Database"}, "values": {"filled_shells": {"W 5d": {"electrons_per_atom": 4.8, "centre_eV": -3.44, "lower_mark_eV": -5.9, "upper_mark_eV": -0.9}, "Co 3d": {"electrons_per_atom": 7.7, "centre_eV": -2.48, "lower_mark_eV": -4.7, "upper_mark_eV": -0.8}, "Rh 4d": {"electrons_per_atom": 8.2, "centre_eV": -3.48, "lower_mark_eV": -5.8, "upper_mark_eV": -1.2}}, "states_at_the_fermi_level_per_eV_per_atom": 0.48, "mean_states_per_eV_per_atom_in_ranges_from_the_fermi_level": {"−1.5 to 0 eV": 0.98, "−0.3 to 0 eV": 0.53, "0 to 0.3 eV": 0.48, "0 to 1.5 eV": 0.86}, "shares_at_the_fermi_level_percent": {"Rh 4d": 42, "Co 3d": 26, "W 5d": 20, "the rest": 13}, "states_at_the_fermi_level_per_eV_per_atom_of_its_element": {"W 5d": 0.38, "Co 3d": 0.49, "Rh 4d": 0.4}}, "ground_state": {"method": "r²SCAN", "program": "our DFT code", "energy_above_hull_meV_per_atom": 49, "magnetic_order": "antiferromagnetic"}, "notes_on_the_results": {"notes": ["Within 1.5 eV of the Fermi level the density of states, per eV and atom and averaged over about 0.1 eV, is highest (1.57) at the lower end of that range. Within 1.5 eV of the Fermi level it is lowest (0.48) at the Fermi level."]}, "run_times": {"this_property": ["Our DFT code, r²SCAN single point with density of states (16 atoms, 224 k-points, 1,260-point k-mesh for the density of states, spin-polarised): 3.2 min on 16 vCPUs (Intel Xeon)."]}}